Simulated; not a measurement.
{"formula": "ZrCrFe", "space_group": "Amm2", "property": "plasma frequency and Fermi velocity", "method": {"name": "r²SCAN", "program": "The DFT code and BoltzTraP2 26.3.1", "known_error": "In our tests on 28 metals, its plasma frequencies missed the measured ones by 13% in the median and were mostly too high, most of all in the magnets Fe and FeSn, at 1.7 and 2.6 times the measured."}, "notes": ["BoltzTraP2 interpolated the bands from 496 irreducible k-points. The sums over the Fermi surface are at 300 K, without spin–orbit coupling. The plasma frequency is Drude's, unscreened. All electrons are taken to have one mean free path λ, which isn't calculated. Correlations that make electrons heavier are left out.", "These are the figures of the magnetic order that is given, and can change much with that order.", "The remaining notes are on the crystal's structure and ground state.", "r²SCAN puts the magnetic metals Cr, Fe and Co too low in energy beside many of their compounds, so one that has been made can seem unstable, most of all where that element is among its competing phases.", "r²SCAN can give a metal moments that are too large, or that the real one lacks, and can choose the wrong order."], "values": {"plasma_frequency_eV": 1.8, "rms_fermi_velocity_1e5_m_per_s": 1.52, "resistivity_times_mean_free_path_1e-16_ohm_m2": 25.3, "lowest_plasma_frequency_eV": 1.48, "highest_plasma_frequency_eV": 2.07, "resistivity_times_mean_free_path_along_best_axis_1e-16_ohm_m2": 20.0, "resistivity_times_mean_free_path_along_worst_axis_1e-16_ohm_m2": 35.3, "spin_polarisation_of_current_percent": -9}, "structure": {"cell": {"a": 8.274, "b": 5.215, "c": 8.739}, "sites": [["Zr", "4c", 0.1904, 0, 0], ["Zr", "4c", 0.3159, 0, 0.3351], ["Cr", "2a", 0, 0, 0.4776], ["Cr", "2b", 0.5, 0, 0.8294], ["Cr", "4d", 0, 0.2535, 0.2384], ["Fe", "4c", 0.253, 0, 0.6644], ["Fe", "4e", 0.5, 0.2466, 0.0791]], "relaxed_in": "r²SCAN", "starting_structure": "a calculated one from the Materials Project"}, "ground_state": {"method": "r²SCAN", "program": "dft", "energy_above_hull_meV_per_atom": 122, "magnetic_order": "ferrimagnetic"}, "notes_on_the_results": {"notes": ["The plasma frequency is 2.07 eV along c, 1.78 along a and 1.48 along b, with a root mean square of 1.80.", "The resistivity times λ is 20.0 × 10⁻¹⁶ Ω m² along c, 24.8 along a and 35.3 along b, with a harmonic mean of 25.3.", "The mean plasma frequency is 1.21 eV for the majority spin and 1.33 eV for the minority spin, which add in squares. In these sums the two spins have 0.55 and 0.29 states per eV and atom, with root-mean-square velocities of 1.27 and 1.91 × 10⁵ m/s. With one relaxation time, the current's spin polarisation is 9%, in favour of the minority spin."]}, "run_times": {"this_property": ["r²SCAN single point with band energies, 5 runs (12 atoms, 500 k-points, spin-polarised): from 43 s (bands at 78 k-points) to 96 s (bands at 496 k-points) on 16 vCPUs (AMD EPYC), summing to 6.2 min.", "BoltzTraP2, band interpolation and Boltzmann transport, 3 runs (12 atoms, 19 bands): from 5 s (78 irreducible k-points) to 8 s (496 irreducible k-points) on 4 vCPUs (AMD EPYC), summing to 18 s.", "Together these used 1.7 vCPU-hours."]}}